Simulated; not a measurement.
{"formula": "TaNbO4", "space_group": "I4_1md", "property": "spin–orbit splittings at the band edges", "method": {"name": "r²SCAN with spin–orbit coupling", "program": "dft", "known_error": "In our tests on 11 semiconductors with no atom heavier than tellurium, r²SCAN's split-off energies were typically 5% under the measured ones (in Carrier and Wei, arXiv:cond-mat/0403409), while its gaps are usually too narrow, and its spin splittings have had only one test against measurement (Sakano et al., arXiv:1205.3005)."}, "notes": ["The bands, and so the gap, were made self-consistent with spin–orbit coupling, with no atom moved.", "Coordinates of k are in the reciprocal axes of the conventional cell."], "caution": "Some of these results are doubtful; see the notes after them.", "values": {"r²SCAN_gap_without_the_coupling_eV": 0.37, "r²SCAN_gap_with_the_coupling_eV": 0.36, "valence_top_at": "near k = (0.45, 0.01, 0.5)", "conduction_bottom_at": "near k = (0.44, 0.25, 0)", "valence_spin_splitting_meV": 17, "valence_spin_splitting_coefficient_α_eV_Å": 0.19, "conduction_spin_splitting_meV": 18}, "structure": {"cell": {"a": 6.912, "c": 5.933}, "sites": [["Ta", "4a", 0, 0, 0], ["Nb", "4a", 0, 0, 0.4636], ["O", "8b", 0, 0.2107, 0.7367], ["O", "8b", 0, 0.2198, 0.2127]], "relaxed_in": "r²SCAN", "starting_structure": "a guess, made by putting other elements into another crystal's structure, and relaxing or resizing it with learned potentials"}, "ground_state": {"method": "r²SCAN", "program": "dft", "energy_above_hull_meV_per_atom": 81, "magnetic_order": "none"}, "notes_on_the_results": {"notes": ["r²SCAN's gap with the coupling, 0.36 eV, is well under HSE06's with spin–orbit coupling, 1.06, which can make the spin splittings many times too large.", "Without the coupling, neither edge is a threefold level that lies clear of the other bands, so no split-off energy is given.", "Spins at the valence edge: the band's two branches lie 17 meV apart. The edge lies 0.048 Å⁻¹ from the zone-boundary point k = (0.5, 0, 0.5), where time reversal makes them meet, and 4.1 meV higher than the band there. Near that point they part by 2αk, with a linear coefficient α of 0.19 eV Å roughly along [3 0 −1], 0.07 along [0 1 0], and next to nothing at right angles to both. The spins mix Rashba's pattern with Dresselhaus's. Their component along any one axis makes up at most 88% of their squared length, with each direction of k weighted by its splitting squared. The points that are equivalent to it, or nearly, have other axes, and over them all the share is 47%. Rashba's pattern makes up 76% of the spins' squared length, with the same weights.", "Spins at the conduction edge: the band's two branches lie 18 meV apart. The edge is a valley away from the k-points at which time reversal makes them meet, so it has no linear coefficient. Of such points the band comes nearest to the edge at the zone-boundary point k = (0.5, 0.5, 0), 26 meV higher, near which its branches part by 2αk, with α of 0.08 eV Å along [1 1 0] and next to nothing across it.", "The remaining notes are on the crystal's structure and ground state.", "Another structure of this formula, one from OQMD in space group C2/m, lies 24 meV per atom below the crystal.", "In r²SCAN, a gap as narrow as this crystal's is often half the real one, or less."]}, "run_times": {"this_property": ["r²SCAN+SOC single point with band energies (12 atoms, 5×5×5 k-mesh, with a search for the band edges over many further k-points): 20 s on 16 vCPUs (AMD EPYC)."]}}